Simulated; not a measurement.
{"formula": "Mn3Fe2", "space_group": "R-3m", "property": "magnetic moments under pressure", "method": {"name": "r²SCAN, from cells of slightly less and more volume with the shape and atoms relaxed, at 0 K", "program": "dft", "known_error": "In our tests of r²SCAN on three strongly magnetic metals, the net moment's fall with pressure was within 12% of the measured one in two of them, but three times too small in YFe₂, and in 29 crystals whose d ln m/d ln V was 1 or more, another meta-GGA found no magnetic order in half, and typically differed by a factor of two in the rest."}, "notes": ["r²SCAN can give V, Cr or Mn moments that are too large, or that the real metal lacks, and may then make it far too soft. In one test, on ten metals in which a third or more of the atoms were of those elements and had at least 1 μB, three bulk moduli were 24 to 43% below the measured ones, and the rest within 18%.", "The remaining notes are on the crystal's structure and ground state.", "r²SCAN puts the magnetic metals Cr, Fe and Co too low in energy beside many of their compounds, so one that has been made can seem unstable, most of all where that element is among its competing phases.", "r²SCAN can give a metal moments that are too large, or that the real one lacks, and can choose the wrong order.", "r²SCAN's large moments on Mn made several metals' volumes over 5% too large in our tests."], "caution": "Some of these results are doubtful; see the notes after them.", "structure": {"cell": {"a": 2.695, "c": 32.23}, "sites": [["Mn", "3a", 0, 0, 0], ["Mn", "6c", 0, 0, 0.1997], ["Fe", "6c", 0, 0, 0.401]], "relaxed_in": "r²SCAN", "starting_structure": "a calculated one from the Alexandria database"}, "values": {"log_moment_slope_with_log_volume": 0.68, "hydrostatic_bulk_modulus_GPa": 92.8}, "ground_state": {"method": "r²SCAN", "program": "dft", "energy_above_hull_meV_per_atom": 157, "magnetic_order": "antiferromagnetic", "kind_of_order_is_decided_in_this_method": false}, "notes_on_the_results": {"notes": ["With 2% less and more volume (steps of 0.02 in ln V), and the shape and atoms relaxed, in the same magnetic order, the pressure changes by +1.96 and −1.75 GPa, which is a bulk modulus of 92.8 GPa. Each 1% of volume changes a by 0.34% and c by 0.33%.", "The integral of the spin density's size, which is 3.46 μB per atom, changes by −1.37% when squeezed and by +1.36% when stretched, so d ln m/d ln V is 0.68.", "Its elastic constants give a hydrostatic bulk modulus of 100 GPa instead, so the modulus and any slopes are rough.", "The remaining notes are on the crystal's structure and ground state.", "Another structure of this formula, one built by analogy with a form of Re₃Fe₂, in space group P4_132, lies 51 meV per atom below the crystal.", "The magnetic order is undecided, since the lowest states are too close to rank with confidence."]}, "run_times": {"this_property": ["r²SCAN relaxation in a fixed cell, 5 runs (10 atoms, 784 k-points, spin-polarised): from 11 s (1 step) to 19 s (3 steps) on 16 vCPUs (AMD EPYC), summing to 74 s."]}}